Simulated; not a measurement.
{"formula": "Rb2MnSnI6", "space_group": "R-3", "property": "effective masses", "method": {"name": "r²SCAN+U+rVV10 without spin–orbit coupling or phonons, as the bare bands' conductivity masses, averaged over each edge's carriers at 300 K", "program": "The DFT code and BoltzTraP2 26.3.1", "known_error": "We have no test on magnets, whose masses depend strongly on the functional and the U."}, "notes": ["A carrier's mass is the harmonic mean over directions.", "The distance to the next band is the least at one k-point, among the states within 0.1 eV of the edge.", "The masses are averaged over magnetic domains.", "Spin–orbit coupling on its heavy atoms can change the masses markedly.", "The moments are held in their order, which a real crystal may have lost at 300 K. Another order, even of nearly the same energy, can halve or double a heavy mass.", "These masses can depend strongly on the U, and with the same U two codes differed by a quarter in one of our tests. Real carriers in such a crystal may hop as small polarons, which are left out.", "The remaining notes are on the crystal's structure and ground state.", "In our tests on five chlorides and bromides, the gap in r²SCAN with a U was up to 1.5 eV too narrow.", "r²SCAN+U+rVV10 can choose the wrong magnetic order, or give one to a crystal that really has none."], "values": {"electron_mass_mₑ": 0.47, "electron_masses_by_direction_mₑ": {"in the ab plane": 0.47, "along c": 0.46}, "electron_density_of_states_mass_mₑ": 0.72, "effective_density_of_conduction_states_at_300_K_per_cm3": 1.5e+19, "distance_to_the_next_conduction_band_of_its_spin_eV": 0.5, "hole_mass_mₑ": 1.9, "hole_masses_by_direction_mₑ": {"in the ab plane": 2.0, "along c": 1.7}, "hole_density_of_states_mass_mₑ": 2.7, "effective_density_of_valence_states_at_300_K_per_cm3": 1.1e+20, "distance_to_the_next_valence_band_of_its_spin_eV": 0.17}, "structure": {"cell": {"a": 8.477, "c": 19.865}, "sites": [["Rb", "6c", 0, 0, 0.2453], ["Mn", "3a", 0, 0, 0], ["Sn", "3b", 0, 0, 0.5], ["I", "18f", 0.0164, 0.436, 0.7486]], "relaxed_in": "r²SCAN+U+rVV10 (U = 1.7 eV on Mn)", "starting_structure": "a calculated one from the Alexandria database"}, "ground_state": {"method": "r²SCAN+U+rVV10", "program": "dft", "energy_above_hull_meV_per_atom": 40, "magnetic_order": "antiferromagnetic"}, "notes_on_the_results": {"notes": ["The magnetic cell is twice as large as the crystal's primitive cell. That folds the bands, so the next band can be the same one, brought from another wavevector."]}, "run_times": {"this_property": ["r²SCAN+U+rVV10 single point with band energies, 5 runs (20 atoms, 64 k-points, spin-polarised): from 89 s (bands at 38 k-points) to 5.7 min (bands at 320 k-points) on 16 vCPUs (Intel Xeon), summing to 21 min.", "BoltzTraP2, band interpolation and Boltzmann transport (20 atoms, 8 bands, 538 irreducible k-points): 4 s on 4 vCPUs (Intel Xeon).", "Together these used 5.6 vCPU-hours."]}}